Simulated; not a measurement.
{"formula": "Sr2Al2O5", "space_group": "Ima2", "property": "point defect", "of": {"defect": "interstitial Al"}, "method": {"name": "r²SCAN supercell at one k-point, searched from several starting structures in PBEsol, corrected for its size, and set against HSE06's band edges", "program": "VASP 6.6.1, with our DFT code for the band edges and the permittivity, and pydefect 0.10.1 for the correction", "known_error": "This sort of defect wasn't checked systematically, but donors' levels deeper than 0.1 eV were 0.4 eV from measured ones on average, and anion vacancies' 0.6 eV; formation energies were 0.5 eV off for Schottky and Frenkel pairs, nearly all in halides, and a like calculation of neutral oxygen vacancies was 0.8 eV off."}, "notes": ["Charges from +3 to +1 were calculated, in a supercell of 90 atoms whose images lie 11.4 Å apart. There, at one mean-value k-point, away from Γ, VASP relaxed eight defect structures with PBEsol, and then, with r²SCAN, the best at each charge that the defect held. A relaxation stops, often at its first step in the second functional, once it is predicted to gain under 4 meV more in the first or 8 meV in the second, and that gain is counted. One that runs out of steps may have up to 50 meV left. The size correction (after Kumagai and Oba) uses a static permittivity of 11 to 21 by axis.", "The remaining notes are on the crystal's structure and ground state.", "The gap in r²SCAN is typically 20 to 30% too narrow, by our tests."], "caution": "Some of these results are doubtful; see the notes after them.", "structure": {"cell": {"a": 14.867, "b": 5.547, "c": 5.423}, "sites": [["Sr", "8c", 0.1116, 0.0122, 0], ["Al", "4a", 0, 0, 0.4963], ["Al", "4b", 0.25, 0.572, 0.0237], ["O", "4b", 0.25, 0.6739, 0.33], ["O", "8c", 0.0072, 0.7478, 0.2474], ["O", "8c", 0.1414, 0.0489, 0.4858]], "relaxed_in": "r²SCAN", "starting_structure": "a calculated one from the Alexandria database"}, "values": {"host_band_gap_eV": 4.57, "stable_charges": [3, 1], "further_charges_may_be_stable": true, "transition_levels": [{"charges": "+3/+1", "above_valence_band_eV": 3.6, "below_conduction_band_eV": 0.97}], "formation_energy_with_fermi_level_at_valence_band_top_eV": {"+3": -5.49, "+2": -1.81, "+1": 1.71}, "formation_energy_with_fermi_level_in_mid_gap_eV": 1.37, "growth_for_these_energies": {"favours_the_defect": "most", "chemical_potentials_from_elements_at_0_K_eV": {"Al": -0.9}, "in_equilibrium_with": ["the phases into which the crystal would decompose, in its place", "solid Sr₃Al₄O₉ (structure by analogy)", "solid Sr₁₀Al₆O₁₉ from the Materials Project", "solid Sr₆Al₇O₁₆ (structure by analogy)"]}, "opposite_growth": {"chemical_potentials_from_elements_at_0_K_eV": {"Al": -7.05}, "in_equilibrium_with": ["the phases into which the crystal would decompose, in its place", "O₂ gas at 1000 K and 1 bar", "solid Sr₃Al₄O₉ (structure by analogy)", "solid Sr₁₀Al₆O₁₉ from the Materials Project"], "adds_to_formation_energy_eV": 6.15}, "capture_of_a_carrier": {"charge_before": 1, "captures": "hole", "zero_phonon_line_eV": 3.52, "relaxation_energy_eV": 2.27, "mean_phonon_energy_meV": 48, "huang_rhys_factor": 47.0, "classical_barrier_to_nonradiative_capture_eV": 0.17, "emission_peak_if_radiative_eV": 1.25, "emission_width_at_300_K_eV": 0.91}}, "ground_state": {"method": "r²SCAN", "program": "our DFT code", "energy_above_hull_meV_per_atom": 52, "magnetic_order": "none"}, "notes_on_the_results": {"notes": ["Aligned by the mean electrostatic potential, HSE06's valence-band top lies 0.83 eV below r²SCAN's, and its conduction-band bottom 0.19 eV above r²SCAN's, whose gap is 3.55 eV with the supercell's settings. Unless it is said below, a deep level stays put while those edges move, so its depth changes by that edge's shift.", "The level (+3/+1) takes more than one electron at once, but there the charge +2 lies 0.07 eV higher, so near that a negative U isn't shown. It isn't known whether the defect can turn negative.", "At a charge of +3, it has 5 O at 1.88 Å. At a charge of +1, it has 3 O at 1.82 to 1.90 Å.", "These energies put the crystal 52 meV per atom above its competing phases of other formulas, so it is taken as level with them, which narrows the chemical potentials' range or fixes them. From its element at 0 K, whatever else that would form, it costs 0.90 eV less.", "At a charge of +1 the defect can capture a hole from the valence-band top, which frees 3.52 eV. The atoms then move, by 8.1 amu^½ Å in mass-weighted distance, and give 2.27 eV to phonons, so the emission peaks at 1.25 eV. Of that relaxation, 0.61 eV is the correction for the cell's size, mostly for the ions' polarisation beyond it. The motion and its forces are only those within the cell. By the forces that set off that motion, the phonons' mean energy is 48 meV, and so the Huang–Rhys factor is 47. That makes the band 0.78 eV wide at half its height in the cold, and 0.91 eV at 300 K. The two states' parabolas cross 0.17 eV up, which is the classical barrier to capture without light. Any error in HSE06's gap passes into these energies. This capture is at the level (+2/+1), 3.52 eV above the valence-band top and 1.05 eV below the conduction-band bottom. That isn't among the levels above, since the state at a charge of +2 misses being stable by 0.07 eV where it comes nearest. In that state, with one unpaired electron and 56% of the atoms' spin on one Al and two O, it has 5 O at 1.88 Å, and 5 O atoms have moved 0.5 to 0.7 Å towards it. Stiff modes rule the phonons' mean energy, so the Huang–Rhys factor is a lower bound. The hole is taken from its band's edge, though by this method it first traps itself in this crystal, by 0.48 eV, which would lower the zero-phonon line by as much. In our tests in GaN, this method's emission peaks were 0.15 to 0.9 eV too low.", "These further numbers aren't settled. With a calculated band mass of 0.49 free-electron masses, a hydrogen-like model would bind the electron at a charge of 0 by roughly 0.034 eV.", "No charge more negative than +1 was calculated. The defect may rearrange again to take more carriers, so which of those are stable isn't known.", "These numbers aren't settled, and are only for information. With the Fermi level at the valence-band top, the formation energy came out at 6.25 eV or less at a charge of 0. A bound isn't a run's energy, but that of the next charge with a weakly bound carrier added.", "O₂ is taken as no richer than at 1000 K and 1 bar, and all else is at 0 K. With the Fermi level less than 1.83 eV above the valence-band top its energy is below zero, so it would form until it had pushed the Fermi level back. No growth is in equilibrium with so unstable a crystal. Its own atoms' chemical potentials are on average 0.05 eV higher than those that are used, and one element's may be many times that, which would shift the formation energies, but not the levels.", "Each charge's spin was chosen at a k-point that splits degenerate levels, and in PBEsol unless another came close there, so a higher one may be the true one. Only its likeliest places were calculated, so a lower one may have been missed. Only the nearest neighbours are listed, so longer bonds may be left out. HSE06 often makes so wide a gap too narrow, by a few tenths of an eV or, in the widest, by over 2 eV, so levels may lie further from one edge or both than is given, and one just inside the true gap may be missed. The edges' error also passes into the formation energies of charged states, and of those with a shallow or localised carrier."]}, "run_times": {"this_property": ["Our DFT code, r²SCAN single point (18 atoms, 36 k-points): 7 s on 4 vCPUs (AMD EPYC 9R45).", "Our DFT code, HSE06 single point (18 atoms, 32 k-points): 43 s on 16 vCPUs (Intel Xeon).", "Our DFT code, r²SCAN single point with band energies (18 atoms, 128 k-points, bands at 4 k-points): 37 s on 4 vCPUs (Intel Xeon Platinum 8259CL).", "Our DFT code, r²SCAN DFPT Γ-point phonons, permittivity and Born charges with their ground state (18 atoms, 36 k-points, further k-points of its own for the field's response): 77 s on 4 vCPUs (AMD EPYC).", "pydefect, finite-size charge corrections, 13 runs: 2 to 3 s each on 4 vCPUs (AMD EPYC), summing to 31 s.", "Its runs, timed or not, include those on the perfect crystal, and any on an element, but not those behind its hull of competing phases."]}}